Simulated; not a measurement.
{"formula": "LiAsSe2", "space_group": "P1", "property": "band gap", "method": {"name": "HSE06, without phonons or spin–orbit coupling, but for the values that name the coupling", "program": "dft", "known_error": "In our tests on 150 semiconductors to which it gave 1 to 4 eV, HSE06 missed the measured gap by 0.3 eV on average, and was up to about 1 eV too narrow in ionic ones."}, "notes": ["HSE06's band edges were sought on its k-mesh, at points where the ground state's bands lie at or near their edges, and where its own levels pointed to a narrower gap. So a place that symmetry doesn't fix is usually taken from those bands, and is only rough.", "In our tests on 16 gaps under 4 eV, HSE06 with the coupling was 0.2 eV narrower than measured on average, and it can be 1 eV narrower in an ionic crystal.", "Coordinates of k are in the reciprocal axes of the conventional cell."], "caution": "The crystal's structure or ground state is in some doubt; see the notes after the results.", "structure": {"cell": {"a": 5.546, "b": 5.603, "c": 6.732, "alpha": 112.16, "beta": 109.68, "gamma": 91.45}, "sites": [["Li", "1a", 0, 0, 0], ["Li", "1a", 0.2525, 0.7535, 0.4938], ["As", "1a", 0.5168, 0.4265, 0.9747], ["As", "1a", 0.7827, 0.2679, 0.4894], ["Se", "1a", 0.1913, 0.2281, 0.4514], ["Se", "1a", 0.4719, 0.9928, 0.9451], ["Se", "1a", 0.7125, 0.6619, 0.4138], ["Se", "1a", 0.9362, 0.4767, 0.9233]], "relaxed_in": "r²SCAN", "starting_structure": "a calculated one from the Alexandria database"}, "values": {"band_gap_eV": 1.34, "gap_type": "indirect", "valence_top_at": "zone-boundary point k = (0.5, 0.5, −0.5)", "conduction_bottom_at": "near k = (0.45, −0.5, 0.31)", "least_direct_gap_eV": 1.39, "least_direct_gap_at": "near k = (0.48, 0.51, −0.56)", "band_gap_with_spin_orbit_eV": 1.29}, "measured": ["Measured on LiAsSe2 (Cc): band gap 1.06 eV (powder).", "Measured on LiAsSe2 (Cc): band gap 1.11 eV (powder)."], "ground_state": {"method": "r²SCAN", "program": "dft", "energy_above_hull_meV_per_atom": 12, "band_gap_eV": 1.0, "magnetic_order": "none"}, "notes_on_the_results": {"notes": ["At their nearest, the two edges' k-points lie 0.24 Å⁻¹ apart.", "The gap with spin–orbit coupling is HSE06's, less the 0.05 eV that the coupling takes from the gap in r²SCAN on this structure.", "The remaining notes are on the crystal's structure and ground state.", "The crystal lies 12 meV per atom above another structure of this formula, a measured one (COD 4102046) in space group Cc."]}, "run_times": {"this_property": ["HSE06 single point with band energies (8 atoms, 100 k-points, bands at 11 k-points): 52 s on 16 vCPUs (Intel Xeon).", "r²SCAN+SOC single point with band energies (8 atoms, 4×4×4 k-mesh, with a search for the band edges over many further k-points): 45 s on 16 vCPUs (Intel Xeon).", "Together these used 26 vCPU-minutes.", "Of these, the runs added for a study of the band edges with spin–orbit coupling (methods run: r²SCAN+SOC) used 12 vCPU-minutes.", "A calculation may also rest on runs that weren't added for it."]}}